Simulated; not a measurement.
{"formula": "YScO2(O2)", "space_group": "Cm", "property": "second-order optical susceptibility", "method": {"name": "r²SCAN perturbation theory to third order, for the electrons at low frequency with the ions held", "program": "The DFT code, with our own scripts for the figures over directions", "known_error": "In our tests on 17 crystals with gaps over 1.5 eV in r²SCAN, a main entry was typically 15% from the one measured with infrared light and at worst 3 times it, in NaNO₂, and small entries were far rougher."}, "notes": ["The response has local fields but no excitons, and keeps r²SCAN's own gap, which is about 4.2 eV on its k-mesh, though a mesh can miss the band edges.", "d is half of χ⁽²⁾, in Voigt's notation with x along a, y along b and z normal to both. Symmetry, and Kleinman's at low frequency, gives the entries that aren't listed, and all change sign in the inverted crystal.", "A powder's d is Kurtz and Perry's root mean square over orientations, which ignores phase matching. The largest d is a size, without its sign.", "The remaining notes are on the crystal's structure and ground state.", "The gap in r²SCAN is typically 20 to 30% too narrow, by our tests."], "structure": {"cell": {"a": 6.687, "b": 3.558, "c": 5.945, "beta": 96.06}, "sites": [["Y", "2a", 0, 0, 0], ["Sc", "2a", 0.3608, 0, 0.4551], ["O", "2a", 0.038, 0, 0.3874], ["O", "2a", 0.3278, 0, 0.0969], ["O", "2a", 0.5855, 0, 0.7637], ["O", "2a", 0.7762, 0, 0.6639]], "relaxed_in": "r²SCAN", "starting_structure": "a calculated one from the Alexandria database"}, "values": {"powder_d_pm_per_V": 1.87, "largest_d_with_pump_and_harmonic_polarised_alike_pm_per_V": 3.09, "light_polarised_for_that_d": "at θ = 61° from z and φ = 63° from x", "d_pm_per_V": {"d32": 1.79, "d12": 1.67, "d13": 1.48, "d11": -1.27, "d33": -0.78, "d31": 0.22}, "refractive_indices_for_light_polarised": {"along b": 1.986, "at θ = 23° from z and φ = 0° from x": 1.995, "at θ = 67° from z and φ = 180° from x": 2.157}, "miller_ratio_pm_per_V": 0.058}, "ground_state": {"method": "r²SCAN", "program": "dft", "energy_above_hull_meV_per_atom": 76, "magnetic_order": "none"}, "notes_on_the_results": {"notes": ["Miller's ratio is the powder's d over the cube of the mean linear susceptibility. The run bounds its own numerical error at 0.01 pm/V in an entry of d."]}, "run_times": {"this_property": ["r²SCAN DFPT Raman tensors and χ⁽²⁾ with their ground state (6 atoms, 75 k-points, further k-points of its own for the field's response): 21 s on 16 vCPUs (AMD EPYC)."]}}